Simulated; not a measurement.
{"formula": "Zr2Cu5Zn5", "space_group": "Pmmm", "property": "electric field gradients and quadrupole couplings", "method": {"name": "r²SCAN", "program": "dft", "known_error": "In our tests on 74 crystals, 83 quadrupole couplings of various elements lay typically 10% from the measured ones, and within 25% four times in five, though small ones can be far off."}, "notes": ["The gradients are for atoms at rest. Vzz is the tensor's principal value of largest size. A coupling is the size of eQVzz/h, for the isotope's tabulated quadrupole moment Q (Stone, IAEA, INDC(NDS)-0833, 2021). A site's number counts its element's sites in the structure's order."], "caution": "Some of these results are doubtful; see the notes after them.", "values": {"sites": {"Zr1": {"Vzz_1e21_V_per_m2": 4.06, "asymmetry": 0.25, "isotope": "91Zr", "quadrupole_coupling_size_MHz": 17.3, "highest_NQR_line_MHz": 5.11}, "Zr2": {"Vzz_1e21_V_per_m2": 3.69, "asymmetry": 0.05, "isotope": "91Zr", "quadrupole_coupling_size_MHz": 15.7, "highest_NQR_line_MHz": 4.7}, "Cu1": {"Vzz_1e21_V_per_m2": -3.03, "asymmetry": 0.69, "Vzz_axis": "along a", "isotope": "63Cu", "quadrupole_coupling_size_MHz": 16.1, "highest_NQR_line_MHz": 8.67}, "Cu2": {"Vzz_1e21_V_per_m2": -3.69, "asymmetry": 0.31, "Vzz_axis": "along a", "isotope": "63Cu", "quadrupole_coupling_size_MHz": 19.6, "highest_NQR_line_MHz": 9.97}, "Cu3": {"Vzz_1e21_V_per_m2": -2.72, "asymmetry": 0.06, "Vzz_axis": "along a", "isotope": "63Cu", "quadrupole_coupling_size_MHz": 14.5, "highest_NQR_line_MHz": 7.23}, "Zn1": {"Vzz_1e21_V_per_m2": -2.95, "asymmetry": 0.59, "isotope": "67Zn", "quadrupole_coupling_size_MHz": 8.72, "highest_NQR_line_MHz": 2.47}, "Zn2": {"Vzz_1e21_V_per_m2": 2.91, "asymmetry": 0.62, "isotope": "67Zn", "quadrupole_coupling_size_MHz": 8.59, "highest_NQR_line_MHz": 2.42}}}, "structure": {"cell": {"a": 4.115, "b": 4.93, "c": 8.479}, "sites": [["Zr", "1a", 0, 0, 0], ["Zr", "1g", 0, 0.5, 0.5], ["Cu", "1d", 0.5, 0, 0.5], ["Cu", "2q", 0, 0, 0.3356], ["Cu", "2r", 0, 0.5, 0.1663], ["Zn", "1f", 0.5, 0.5, 0], ["Zn", "4v", 0.5, 0.25, 0.2549]], "relaxed_in": "r²SCAN", "starting_structure": "a calculated one from the Alexandria database"}, "ground_state": {"method": "r²SCAN", "program": "dft", "energy_above_hull_meV_per_atom": 4, "magnetic_order": "none"}, "notes_on_the_results": {"notes": ["At Cu1, a coarser mesh of k-points changes the gradient by 5%.", "By Löwdin's projections, Cu1's d orbitals hold 9.78 electrons, and dxy + dx²−y² − (dxz + dyz)/2 − dz² is 0.00, with z along the axis of Vzz; Cu2's d orbitals hold 9.73 electrons, and dxy + dx²−y² − (dxz + dyz)/2 − dz² is −0.04, with z along the axis of Vzz; Cu3's d orbitals hold 9.74 electrons, and dxy + dx²−y² − (dxz + dyz)/2 − dz² is −0.04, with z along the axis of Vzz. These counts move charge from anions to cations, so they compare only between sites with like neighbours, and to about 0.03 electron. A positive imbalance makes Vzz more positive, but uneven p orbitals, which aren't counted, often outweigh it.", "At Zr1, Zr2, Zn1 and Zn2, a coarser mesh of k-points may change the gradient by up to a quarter, or by 0.04 × 10²¹ V/m² where it is small."]}, "run_times": {"this_property": ["r²SCAN single point with electric field gradients (12 atoms, 1,100 k-points): 31 s on 16 vCPUs (AMD EPYC).", "r²SCAN single point with electric field gradients (12 atoms, 504 k-points): 37 s on 4 vCPUs (AMD EPYC).", "r²SCAN single point (12 atoms, 504 k-points): 54 s on 4 vCPUs (AMD EPYC).", "Together these used 14 vCPU-minutes."]}}